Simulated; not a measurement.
{"material": "amorphous SiO₂/largely crystalline HfO₂ with an oxide layer of 75% Th and 25% Mg", "family": "dipole layers between amorphous silica and largely crystalline hafnia", "design": {"dopant": "Th", "codopant": "Mg", "share": 25}, "added_cations_1e14_per_cm2": {"Mg": 1.81, "Th": 5.44}, "method": "Learned potentials made this structure. NEP89 quenched the two films, and PET-MAD relaxed them, and then, with every mass set to 25 u, melted the middle of the stack at 5000 K, held it at 3200 K for 4.5 ps, cooled it to 1400 K in 9 ps and then to 100 K, and relaxed it. r²SCAN at 500 eV (PAW, Γ point, dipole correction) then relaxed it for up to 12 steps, towards 0.12 eV/Å. Atoms tagged 0 stayed where the potentials put them, and those tagged 2 moved as one body. The undoped stacks' and crystalline oxides' values were calculated beforehand in the DFT code, with the same PAW files. A threshold shift is the vacuum step of a blank, which is the same stack with a layer of HfO₂, less this stack's.", "check_against_measurements": "This method missed its check: for six elements, differences between mean shifts were 0.32 V off, where 0.25 was allowed and predicting no change gives 0.44. That supports a large change's direction, and not its size. The other quantities are unchecked. No measured shift was compared for Th.", "limits": "There is no silicon channel, gate metal or fixed charge, and the layer was put at the interface by hand. The potentials have no explicit long-range electrostatics. PET-MAD's energies favour large dipoles more than r²SCAN's do, so it probably exaggerates differences between layers. The slab's free faces can set its gap. The melt's height is fixed by an assumed volume for each oxide, which the added thickness mostly repeats.", "note": "This is one small glass. Its step scatters from glass to glass by 0.6 to 1.2 V, depending on the layer, so only the mean of many is a prediction. A state's shares are as the DFT code divides it among the atoms, and another division would give other shares.", "zero_of_the_shifts": "The blank only adds HfO₂ to HfO₂, which should shift nothing, yet its vacuum step lies 0.26 ± 0.05 V from that of the stack with no layer, for an unknown cause. So the zero of these shifts is unsure by about that much, and those from the blank were mostly more negative than the measured ones.", "threshold_shift_of_all_cells_V": {"mean": -0.426, "standard_error": 0.066, "cells": 126, "mean_from_the_stack_with_no_layer": -0.151}, "r2SCAN": {"vacuum_step_hafnia_less_silica_eV": -0.11, "slab_gap_eV": 3.909, "highest_filled_state_shares": {"O": 0.95, "Si": 0.0, "Hf": 0.05, "Mg": 0.0, "Th": 0.0}, "lowest_empty_state_shares": {"O": 0.38, "Si": 0.08, "Hf": 0.01, "Mg": 0.01, "Th": 0.53}, "threshold_shift_V": -1.41, "largest_force_left_eV_per_angstrom": 0.197, "dopants": {"Mg": {"effective_coordination_number": 4.5, "oxygen_bond_angstrom": 1.977, "share_of_its_oxygens_on_Si": 0.88, "share_of_its_oxygens_on_Hf": 0.5}, "Th": {"effective_coordination_number": 5.51, "oxygen_bond_angstrom": 2.325, "share_of_its_oxygens_on_Si": 0.48, "share_of_its_oxygens_on_Hf": 0.56}}, "Si_O_Si_bridges": 38, "oxygens_on_one_Si": 20, "O_O_bonds": 0}, "structure_from_the_learned_potentials": {"cell_angstrom": [10.5, 10.5, 29.0], "elements": "O Si O Si O O O Si O O Si Si O O Si Si O Si O Si O O O O O O Si O O Si Si O Si O O O O O O O O O Si O Si Si Si Si O O O O O O O O Si Si O O O O Si Si O O Si O O O O Si O O Hf O Hf O O O O O O O Hf Hf O Hf O O O O O O O O O O O Hf O Hf O O O Hf Hf O Hf O Hf O O O O Hf O O O O O Hf Hf Hf O Hf O Hf O O O O O Hf Hf O Hf Hf Hf O Hf O Hf O O O Mg O Th O O Mg O O O O Th Th O O O Th Th Th O O", "tags": "1001101011100111000101100011100111001000000110010111100010001011001111101211211111111112221221112222222121112221222121212221111122212112222111221111111111111111111111", "positions_angstrom": [[5.977, 1.137, 12.418], [8.084, 5.656, 6.488], [2.458, 1.23, 7.684], [8.478, 3.456, 14.451], [4.154, 6.415, 9.871], [4.621, 7.228, 5.393], [2.376, 2.692, 9.782], [8.967, 0.831, 7.072], [1.422, 8.109, 16.342], [6.338, 8.457, 10.682], [2.695, 2.792, 11.458], [7.81, 8.662, 6.689], [7.625, 8.585, 8.322], [8.406, 6.998, 10.349], [3.353, 7.316, 11.003], [6.792, 9.37, 9.452], [8.011, 5.58, 8.116], [2.859, 3.557, 5.655], [8.404, 7.239, 6.161], [7.473, 7.576, 11.522], [5.014, 1.647, 7.13], [0.442, 0.331, 15.981], [9.136, 10.43, 14.091], [6.356, 9.006, 6.057], [0.539, 3.223, 7.852], [4.599, 8.04, 7.856], [5.773, 2.333, 11.312], [9.164, 4.593, 10.382], [6.925, 7.789, 17.85], [5.016, 5.669, 5.807], [3.93, 6.607, 8.282], [7.848, 10.447, 10.081], [1.221, 7.382, 9.112], [3.797, 6.923, 12.475], [9.648, 1.973, 6.123], [4.716, 5.544, 7.384], [9.181, 2.089, 10.507], [10.43, 6.488, 8.84], [6.643, 5.344, 5.723], [5.637, 10.237, 8.646], [2.336, 6.854, 8.04], [2.965, 3.714, 7.266], [6.07, 1.26, 8.277], [7.01, 3.369, 11.469], [0.875, 7.836, 14.821], [10.417, 3.417, 6.333], [4.815, 8.59, 6.327], [9.37, 0.575, 15.543], [9.85, 0.458, 8.366], [10.43, 10.375, 10.913], [3.846, 0.097, 13.57], [9.316, 4.791, 14.948], [1.749, 7.081, 10.642], [3.967, 4.629, 5.06], [7.546, 1.38, 7.63], [0.984, 8.976, 8.932], [5.42, 0.354, 13.778], [3.644, 0.997, 6.542], [3.87, 9.921, 6.112], [9.304, 4.615, 6.103], [4.312, 2.992, 11.575], [1.226, 3.705, 5.351], [9.011, 5.887, 9.393], [8.623, 3.38, 11.308], [8.76, 9.914, 6.284], [3.258, 1.998, 5.295], [9.323, 0.577, 9.955], [3.488, 8.924, 10.7], [5.819, 2.015, 9.693], [9.152, 3.377, 12.889], [6.713, 6.474, 12.389], [2.073, 2.758, 8.218], [2.988, 10.462, 16.18], [3.223, 9.279, 22.118], [8.343, 3.901, 18.704], [8.452, 7.874, 20.156], [1.47, 8.164, 22.404], [7.204, 7.167, 15.18], [1.448, 2.843, 20.231], [8.537, 0.214, 19.905], [9.528, 7.364, 17.819], [4.427, 4.894, 15.571], [9.985, 5.025, 19.27], [8.357, 10.255, 16.561], [3.366, 2.003, 19.462], [10.276, 6.95, 19.686], [5.107, 2.488, 20.323], [10.221, 0.251, 23.507], [8.47, 4.349, 23.933], [4.969, 4.348, 23.94], [4.545, 1.235, 17.976], [8.472, 1.543, 23.882], [1.473, 9.603, 23.931], [3.122, 3.531, 18.225], [1.792, 6.03, 18.904], [1.73, 6.471, 14.484], [10.22, 9.279, 22.118], [8.469, 9.601, 23.933], [4.97, 6.792, 23.883], [3.222, 5.499, 23.509], [10.218, 1.502, 21.922], [3.223, 0.248, 23.51], [1.468, 6.793, 23.876], [8.436, 2.634, 20.311], [1.467, 1.544, 23.879], [10.349, 1.202, 19.734], [8.603, 6.37, 16.236], [9.09, 2.203, 15.328], [6.721, 0.249, 23.509], [3.223, 4.029, 22.118], [8.469, 2.913, 22.407], [4.548, 6.219, 18.701], [6.717, 4.03, 22.119], [3.222, 1.502, 21.927], [4.971, 9.6, 23.936], [2.137, 0.414, 14.451], [6.715, 6.753, 21.927], [3.197, 8.652, 18.23], [6.718, 9.28, 22.117], [10.335, 9.87, 18.563], [10.22, 6.751, 21.923], [8.469, 8.164, 22.407], [6.719, 5.498, 23.511], [1.582, 9.81, 17.54], [1.868, 0.638, 19.076], [8.354, 9.255, 18.421], [10.149, 2.589, 18.278], [3.229, 7.343, 19.811], [1.473, 4.351, 23.933], [3.222, 6.752, 21.925], [4.974, 1.543, 23.885], [7.161, 5.089, 19.668], [8.472, 6.79, 23.877], [1.158, 4.037, 18.486], [6.422, 6.859, 19.554], [10.222, 4.027, 22.118], [4.971, 8.162, 22.408], [1.472, 2.913, 22.405], [10.222, 5.499, 23.506], [5.003, 8.112, 20.362], [6.775, 1.333, 19.788], [1.261, 4.652, 16.542], [4.97, 2.912, 22.41], [6.719, 1.504, 21.925], [1.915, 2.352, 14.559], [5.542, 1.191, 15.23], [7.984, 8.812, 14.338], [1.359, 8.087, 20.304], [1.054, 4.282, 14.233], [8.418, 8.474, 12.443], [4.392, 7.8, 15.821], [9.999, 9.528, 12.628], [7.63, 4.78, 16.995], [6.897, 3.581, 14.598], [2.213, 1.283, 11.843], [1.145, 9.106, 13.781], [5.302, 6.632, 14.053], [5.596, 3.124, 16.45], [1.897, 3.964, 12.163], [7.024, 2.422, 18.085], [6.454, 10.124, 18.732], [2.138, 10.41, 10.045], [3.027, 6.297, 16.791], [5.126, 9.743, 16.892], [9.783, 7.57, 14.904], [6.106, 9.438, 14.183]]}, "structure_after_r2SCAN": {"cell_angstrom": [10.5, 10.5, 29.0], "elements": "O Si O Si O O O Si O O Si Si O O Si Si O Si O Si O O O O O O Si O O Si Si O Si O O O O O O O O O Si O Si Si Si Si O O O O O O O O Si Si O O O O Si Si O O Si O O O O Si O O Hf O Hf O O O O O O O Hf Hf O Hf O O O O O O O O O O O Hf O Hf O O O Hf Hf O Hf O Hf O O O O Hf O O O O O Hf Hf Hf O Hf O Hf O O O O O Hf Hf O Hf Hf Hf O Hf O Hf O O O Mg O Th O O Mg O O O O Th Th O O O Th Th Th O O", "tags": "1001101011100111000101100011100111001000000110010111100010001011001111101211211111111112221221112222222121112221222121212221111122212112222111221111111111111111111111", "positions_angstrom": [[6.042, 1.356, 12.291], [8.084, 5.656, 6.488], [2.458, 1.23, 7.684], [8.329, 3.843, 14.323], [4.162, 6.403, 9.86], [4.621, 7.228, 5.393], [2.363, 2.661, 9.768], [8.967, 0.831, 7.072], [1.425, 8.506, 16.026], [6.3, 8.427, 10.621], [2.608, 2.932, 11.417], [7.81, 8.662, 6.689], [7.625, 8.585, 8.322], [8.514, 7.147, 10.302], [3.374, 7.291, 11.015], [6.785, 9.374, 9.44], [8.011, 5.58, 8.116], [2.859, 3.557, 5.655], [8.404, 7.239, 6.161], [7.495, 7.622, 11.453], [5.014, 1.647, 7.13], [0.419, 0.727, 15.617], [9.078, 10.854, 13.759], [6.356, 9.006, 6.057], [0.539, 3.223, 7.852], [4.599, 8.04, 7.856], [5.721, 2.51, 11.196], [9.174, 4.671, 10.338], [7.093, 8.01, 17.477], [5.016, 5.669, 5.807], [3.93, 6.607, 8.282], [7.818, 10.475, 10.057], [1.223, 7.377, 9.117], [3.867, 6.847, 12.449], [9.648, 1.973, 6.123], [4.716, 5.544, 7.384], [9.067, 2.168, 10.445], [10.43, 6.488, 8.84], [6.643, 5.344, 5.723], [5.637, 10.237, 8.646], [2.336, 6.854, 8.04], [2.965, 3.714, 7.266], [6.07, 1.26, 8.277], [6.914, 3.589, 11.26], [0.829, 8.201, 14.542], [10.417, 3.417, 6.333], [4.815, 8.59, 6.327], [9.321, 0.94, 15.233], [9.85, 0.458, 8.366], [10.407, 10.484, 10.849], [3.847, 0.336, 13.284], [9.25, 5.163, 14.703], [1.764, 7.073, 10.64], [3.967, 4.629, 5.06], [7.546, 1.38, 7.63], [0.984, 8.976, 8.932], [5.364, 0.708, 13.64], [3.644, 0.997, 6.542], [3.87, 9.921, 6.112], [9.304, 4.615, 6.103], [4.234, 3.085, 11.526], [1.226, 3.705, 5.351], [9.004, 5.955, 9.376], [8.53, 3.493, 11.221], [8.76, 9.914, 6.284], [3.258, 1.998, 5.295], [9.267, 0.655, 9.923], [3.484, 8.911, 10.717], [5.736, 2.083, 9.619], [9.012, 3.567, 12.786], [6.85, 6.378, 12.19], [2.073, 2.758, 8.218], [2.983, 10.805, 15.85], [3.249, 9.646, 21.761], [8.348, 4.229, 18.355], [8.481, 8.208, 19.822], [1.496, 8.532, 22.046], [7.185, 7.482, 14.865], [1.462, 3.184, 19.902], [8.528, 0.523, 19.613], [9.67, 7.794, 17.54], [4.174, 5.06, 15.362], [9.995, 5.354, 18.927], [8.36, 10.494, 16.186], [3.33, 2.272, 19.254], [10.329, 7.261, 19.367], [5.122, 2.834, 19.972], [10.247, 0.619, 23.149], [8.496, 4.716, 23.575], [4.994, 4.716, 23.582], [4.509, 1.482, 17.765], [8.498, 1.91, 23.524], [1.499, 9.97, 23.573], [3.147, 3.759, 17.902], [1.837, 6.324, 18.626], [1.583, 6.792, 14.21], [10.246, 9.646, 21.76], [8.495, 9.968, 23.575], [4.996, 7.159, 23.525], [3.248, 5.866, 23.151], [10.244, 1.869, 21.564], [3.249, 0.615, 23.152], [1.494, 7.16, 23.518], [8.464, 2.942, 19.956], [1.492, 1.912, 23.522], [10.311, 1.561, 19.403], [8.561, 6.83, 16.042], [8.9, 2.553, 15.188], [6.747, 0.617, 23.151], [3.249, 4.396, 21.76], [8.495, 3.281, 22.049], [4.587, 6.572, 18.363], [6.743, 4.397, 21.762], [3.248, 1.869, 21.569], [4.997, 9.967, 23.578], [2.101, 0.797, 14.108], [6.741, 7.12, 21.569], [3.205, 8.966, 17.848], [6.744, 9.648, 21.759], [10.305, 10.367, 18.142], [10.246, 7.118, 21.565], [8.495, 8.532, 22.049], [6.745, 5.865, 23.153], [1.59, 10.205, 17.208], [1.875, 0.906, 18.852], [8.408, 9.6, 18.104], [10.172, 2.934, 17.932], [3.277, 7.69, 19.47], [1.499, 4.718, 23.575], [3.248, 7.12, 21.568], [5.0, 1.91, 23.527], [7.169, 5.402, 19.367], [8.498, 7.157, 23.519], [1.168, 4.362, 18.174], [6.476, 7.173, 19.223], [10.248, 4.394, 21.76], [4.996, 8.529, 22.05], [1.498, 3.28, 22.048], [10.248, 5.866, 23.148], [5.045, 8.468, 20.002], [6.776, 1.63, 19.437], [1.252, 4.984, 16.263], [4.996, 3.279, 22.052], [6.745, 1.871, 21.567], [2.003, 2.73, 14.368], [5.334, 1.653, 14.998], [7.909, 9.229, 14.22], [1.396, 8.45, 19.938], [0.964, 4.591, 14.008], [8.283, 8.653, 12.369], [4.473, 7.906, 15.49], [9.896, 9.661, 12.521], [7.694, 5.213, 16.75], [6.747, 4.103, 14.426], [2.033, 1.478, 11.903], [1.147, 9.418, 13.464], [5.509, 6.356, 13.916], [5.215, 3.322, 16.439], [1.82, 4.195, 11.932], [6.989, 2.767, 17.784], [6.496, 10.414, 18.325], [2.095, 10.39, 10.132], [2.953, 6.674, 16.459], [5.099, 9.898, 16.524], [9.733, 8.037, 14.659], [6.101, 9.918, 14.26]]}, "run_times": ["melt and quench of 2 cells with the learned potential PET-MAD, 64 runs (166 atoms): 3,061 to 6,061 s each on 4 vCPUs (AMD EPYC, Intel Xeon).", "r²SCAN relaxation, 127 runs (166 atoms): 162 to 914 s each on 16 vCPUs (AMD EPYC, Intel Xeon).", "HSE06 single point, 4 runs (166 atoms): 492 to 948 s each on 16 vCPUs (AMD EPYC, Intel Xeon)."]}